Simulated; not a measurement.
{"formula": "Co3IrSi2", "space_group": "Pmc2_1", "property": "magnetic ground state among collinear orders", "method": {"name": "r²SCAN", "program": "dft", "known_error": "On metals of V to Ni other than oxides and halides in our tests, it told rightly whether a magnet has a net moment or is an antiferromagnet in 82 of 96, made strong magnets' net moments 14% too large on average, and gave moments to 13 of 22 that have no magnetic order. Its competing phases and elements may have used any of our builds. Put on one zero, their energies agreed within 0.13 meV per atom in nine of ten, but about one magnetic run in fifty ended in another state."}, "notes": ["The moments are spins alone, and a site's is that within a sphere whose radius is about 0.4 of its atom's shortest bond.", "A label such as Co1 counts that element's sites, in the structure's order.", "The values with spin–orbit coupling rest on a further run, with no atom moved and the spins started along c. All the others leave it out.", "r²SCAN puts the magnetic metals Cr, Fe and Co too low in energy beside many of their compounds, so one that has been made can seem unstable, most of all where that element is among its competing phases.", "Plain r²SCAN's moments in the antiferromagnetic metals that we tested were about right where the measured ones are large, but 1 to 2 μB too high where those are about 2 μB or less. Plain r²SCAN also gives moments, small or large, to many metals that have no magnetic order."], "caution": "Some of these results are doubtful; see the notes after them.", "values": {"magnetic_order": "antiferromagnetic", "kind_of_order_is_decided_in_this_method": true, "net_moment_μB_per_formula_unit": 0.0, "site_moments_μB": {"Co1": [1.42, -1.42], "Co2": [1.07, -1.07]}, "with_spin_orbit": {"sizes_of_spin_moments_μB": {"Co": {"from": 0.0, "to": 1.42}}}, "without_it_on_the_same_k_points": {"sizes_of_spin_moments_μB": {"Co": {"from": 0.0, "to": 1.42}}}, "list_of_orders": [{"order": "the ground state's order (spins opposed in none of the Co1–Co1 pairs at 2.69 Å, all at 3.73 Å, all of the Co2–Co2 pairs at 3.73 Å and none at 3.75 Å)", "energy_meV_per_magnetic_atom": -8.2}, {"order": "spins opposed in none of the Co1–Co3 pairs at 2.68 Å, none of the Co1–Co1 pairs at 2.69 Å, none at 3.73 Å, none of the Co2–Co2 pairs at 3.73 Å and all at 3.75 Å", "energy_meV_per_magnetic_atom": -6.8}, {"order": "parallel spins", "energy_meV_per_magnetic_atom": 0}]}, "structure": {"cell": {"a": 3.727, "b": 7.026, "c": 5.242}, "sites": [["Co", "2a", 0, 0.0357, 0], ["Co", "2a", 0, 0.309, 0.3847], ["Co", "2b", 0.5, 0.1845, 0.7003], ["Ir", "2b", 0.5, 0.4483, 0.0738], ["Si", "2a", 0, 0.3487, 0.8158], ["Si", "2b", 0.5, 0.1291, 0.2739]], "relaxed_in": "r²SCAN", "starting_structure": "a calculated one from the Alexandria database"}, "ground_state": {"method": "r²SCAN", "program": "dft", "energy_above_hull_meV_per_atom": 39}, "notes_on_the_results": {"notes": ["By their coarse meshes of k-points, the list's energies can be several meV off.", "Spins are parallel out to 2.78 Å, and opposed in all of the Co1–Co1 pairs at 3.73 Å and in all of the Co2–Co2 pairs at 3.73 Å. The spins form alternating (100) layers, 3.7 Å apart.", "This is the lowest state found from 34 collinear starts. The list's distances and energies, per magnetic atom, are from rougher runs with fewer k-points, on the structure relaxed from parallel spins. With the two compared states relaxed and with the full k-points, this state lies 13.6 meV per magnetic atom below parallel spins. The list leaves out further states, from +7.6 up. The atoms that count as magnetic here are 2/3 of the Co."]}}